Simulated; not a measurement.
{"formula": "LaCu6Ge2", "space_group": "P4/mmm", "property": "optical response and colour of a metal", "method": {"name": "r²SCAN", "program": "dft", "known_error": "In our tests on 21 metals, its reflectance near 633 nm missed the measured one by 4 percentage points in the median, but by 19 to 28 in copper, TiN and AuAl₂, and in an earlier test by 38 in VN."}, "notes": ["The spectrum is that of independent particles, without local fields or spin–orbit coupling. The free electrons' damping isn't calculated, but taken as 0.1 eV. The transitions between bands are smeared by 0.1 eV, and their lifetimes, which would smooth peaks and dips, are left out.", "A reflectance is a flat surface's at normal incidence, and the colour is that of its mirror reflection in daylight. They and ε are means over polarisations. The film is free-standing and has that mean ε, and the sunlight is AM1.5G. The sphere is far smaller than the wavelength, and a value for a range is a mean over photon energy.", "r²SCAN puts the filled d bands of Cu too high, so any transitions from them begin too low, in a true metal by some tenths of an eV. r²SCAN misplaces the f levels of La, so the transitions from or to them are unreliable.", "The lowest plasmon is taken as the first energy at which ε₁ rises through zero with an ε₂ under 2, or under 5 if that zero is sharp. The strongest peak of energy loss can lie far higher. Over 8 eV ε₁ often grazes zero, so the plasmon can be many eV wide, and another zero could have counted. Its energy hasn't been tested against measurement."], "values": {"unscreened_plasma_energy_of_free_electrons_eV": 5.2, "least_unscreened_plasma_energy_over_polarisations_eV": 5.0, "polarisation_of_plasmon_and_onset": "along c", "lowest_plasmon_eV": 14.12, "interband_onset_eV": null, "reflectance_percent": {"450 nm": 51, "550 nm": 59, "633 nm": 61, "650 nm": 62}, "permittivity_at_633_nm": {"ε1": -7.3, "ε2": 18}, "interband_ε2": {"0.5 eV": 72, "0.75 eV": 43, "1 eV": 27, "1.25 eV": 23, "1.5 eV": 20, "2 eV": 17, "3 eV": 10, "5 eV": 7.7}, "plasmonic_quality_−ε1/ε2_at_633_nm": 0.41, "colour_CIELAB": {"L*": 81, "a*": 0, "b*": 7, "C*": 7}, "sunlight_absorbed_by_an_opaque_piece_percent": 36, "daylight_through_a_10_nm_film_percent": 29, "width_of_hyperbolic_range_eV": 0.0, "absorption_of_a_small_sphere_in_water_um2_per_um3": {"400 to 700 nm": 20, "700 to 1350 nm": 5.4}, "mean_interband_ε2_from_800_to_2500_nm": 33}, "structure": {"cell": {"a": 4.175, "c": 7.874}, "sites": [["La", "1a", 0, 0, 0], ["Cu", "1b", 0, 0, 0.5], ["Cu", "1d", 0.5, 0.5, 0.5], ["Cu", "4i", 0, 0.5, 0.3265], ["Ge", "2h", 0.5, 0.5, 0.1651]], "relaxed_in": "r²SCAN", "starting_structure": "a calculated one from the Alexandria database"}, "ground_state": {"method": "r²SCAN", "program": "dft", "energy_above_hull_meV_per_atom": 69, "magnetic_order": "none"}, "notes_on_the_results": {"notes": ["The free electrons' plasma energy is 5.20 eV (5.0 across c and 5.6 along c). The plasmon is given for light polarised along c, where the crystal conducts best. That polarisation's ε₁ first rises through zero at 4.78 eV, but with an ε₂ of 6.5 that is too damped to count as a plasmon. The lowest zero that is sharp, or has little loss, is the plasmon at 14.12 eV.", "For light polarised along c, the ε₂ of the transitions between bands is already over 1 at 0.3 eV, the lowest energy that is looked at, so no onset is given. A clear window, in which it stays under 1 just above the plasmon, is looked for only where the plasmon lies under 5 eV.", "At 633 nm, by axis, ε is −4.0 + 18i across c and −14 + 17i along c. Depending on the polarisation, it reflects 57% across c and 70% along c, a contrast of 13 points.", "The absorption of a small sphere of it in water has no strong, clear peak between 0.5 and 5 eV, but rises to 57 μm² per μm³ by 5 eV. The sphere's plasmon needs ε₁ near −3.5 and a small ε₂.", "From 3.97 eV to 4.78 eV, ε₁ is negative for one polarisation and positive for another, and that is the widest of several such stretches. But to count as hyperbolic it has to be larger in size than ε₂ in both, and no such range is 0.05 eV wide. Within that stretch it comes nearest at 4.48 eV, where ε is 0.99 + 7.6i across c and −0.83 + 6.1i along c."]}, "run_times": {"this_property": ["r²SCAN single point with independent-particle optics (9 atoms, 432 k-points, 134 bands, k·p interpolation between the k-points): 1.9 min on 4 vCPUs (AMD EPYC)."]}}